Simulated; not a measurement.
{"formula": "Ca7Y", "space_group": "Fm-3m", "property": "magnetic ground state among collinear orders", "method": {"name": "r²SCAN", "program": "dft", "known_error": "On metals with no moment on V to Ni or in an f shell in our tests, it told rightly whether a magnet has a net moment or is an antiferromagnet in 4 of 7, gave moments to 7 of 18 that have no magnetic order, and made weak magnets' moments several times too large. Its competing phases and elements may have used any of our builds. Put on one zero, their energies agreed within 0.13 meV per atom in nine of ten, but about one magnetic run in fifty ended in another state."}, "notes": ["The moments are spins alone, and a site's is that within a sphere whose radius is about 0.4 of its atom's shortest bond.", "r²SCAN can give a metal moments that are too large, or that the real one lacks, and can choose the wrong order."], "caution": "Some of these results are doubtful; see the notes after them.", "values": {"magnetic_order": "antiferromagnetic", "kind_of_order_is_decided_in_this_method": true, "net_moment_μB_per_formula_unit": 0.0, "site_moments_μB": {"Y": [0.08, -0.08]}, "list_of_orders": [{"order": "the ground state's order (spins opposed in 1/4 of the Y–Y pairs at 7.77 Å)", "energy_meV_per_magnetic_atom": -51}, {"order": "parallel spins (0.8 μB on Y)", "energy_meV_per_magnetic_atom": 0}, {"order": "spins opposed in half of the Y–Y pairs at 7.77 Å (0.5 μB on Y)", "energy_meV_per_magnetic_atom": 1.5}, {"order": "spins opposed in 2/3 of the Y–Y pairs at 7.77 Å (0.4 μB on Y)", "energy_meV_per_magnetic_atom": 52}]}, "structure": {"cell": {"a": 10.993}, "sites": [["Ca", "4a", 0, 0, 0], ["Ca", "24d", 0, 0.25, 0.25], ["Y", "4b", 0.5, 0.5, 0.5]], "relaxed_in": "r²SCAN", "starting_structure": "a calculated one from the Alexandria database"}, "ground_state": {"method": "r²SCAN", "program": "dft", "energy_above_hull_meV_per_atom": null}, "notes_on_the_results": {"notes": ["By their coarse meshes of k-points, the list's energies can be several meV off.", "Spins are opposed in 1/4 of the Y–Y pairs at 7.77 Å and in half at 10.99 Å. The spins form (111) layers 6.3 Å apart, two up and two down.", "This is the lowest state found from five collinear starts. The list's distances and energies, per Y, are from rougher runs with fewer k-points, on the structure relaxed from parallel spins. With the two compared states relaxed and with the full k-points, this state lies 63 meV per Y below parallel spins. The list leaves out the state without moments, which lies at +83.", "In its magnetic order, a distortion strains the crystal by up to 0.7% and shifts atoms by up to 0.02 Å, which is averaged out in the structure that is given."]}}